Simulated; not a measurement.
{"formula": "LaYbZn2", "space_group": "Fm-3m", "property": "optical response and colour of a metal", "method": {"name": "r²SCAN", "program": "dft", "known_error": "In our tests on 21 metals, its reflectance near 633 nm missed the measured one by 4 percentage points in the median, but by 19 to 28 in copper, TiN and AuAl₂, and in an earlier test by 38 in VN."}, "notes": ["The spectrum is that of independent particles, without local fields or spin–orbit coupling. The free electrons' damping isn't calculated, but taken as 0.1 eV. The transitions between bands are smeared by 0.1 eV, and their lifetimes, which would smooth peaks and dips, are left out.", "A reflectance is a flat surface's at normal incidence, and the colour is that of its mirror reflection in daylight. They and ε are means over polarisations. The film is free-standing and has that mean ε, and the sunlight is AM1.5G. The sphere is far smaller than the wavelength, and a value for a range is a mean over photon energy. The dip is the lowest clear local minimum from 390 to 750 nm, and its place is only rough.", "The lowest plasmon is taken as the first energy at which ε₁ rises through zero with an ε₂ under 2, or under 5 if that zero is sharp. The strongest peak of energy loss can lie far higher. Over 8 eV ε₁ often grazes zero, so the plasmon can be many eV wide, and another zero could have counted. Its energy hasn't been tested against measurement.", "The remaining notes are on the crystal's structure and ground state.", "r²SCAN binds trivalent Yb too weakly, by about 0.6 eV for each Yb atom beyond its usual error, and divalent YbCl₂ by 0.4, in our tests against measurement. It also puts Yb's filled 4f levels too high, which narrows the gap of a compound of divalent Yb or closes it."], "caution": "The crystal's structure or ground state is in some doubt; see the notes after the results.", "values": {"unscreened_plasma_energy_of_free_electrons_eV": 3.94, "lowest_plasmon_eV": 10.73, "interband_onset_eV": null, "reflectance_percent": {"450 nm": 68, "550 nm": 56, "633 nm": 55, "650 nm": 54}, "permittivity_at_633_nm": {"ε1": -1.7, "ε2": 19}, "dip_in_reflectance": {"wavelength_nm": 670, "reflectance_percent": 53}, "interband_ε2": {"0.5 eV": 82, "0.75 eV": 40, "1 eV": 38, "1.25 eV": 24, "1.5 eV": 19, "2 eV": 19, "3 eV": 6.5, "5 eV": 6.0}, "plasmonic_quality_−ε1/ε2_at_633_nm": 0.09, "colour_CIELAB": {"L*": 80, "a*": 2, "b*": -9, "C*": 9}, "sunlight_absorbed_by_an_opaque_piece_percent": 37, "daylight_through_a_10_nm_film_percent": 23, "absorption_of_a_small_sphere_in_water_um2_per_um3": {"400 to 700 nm": 18, "700 to 1350 nm": 6.2}, "mean_interband_ε2_from_800_to_2500_nm": 37}, "structure": {"cell": {"a": 7.338}, "sites": [["La", "4a", 0, 0, 0], ["Yb", "4b", 0.5, 0.5, 0.5], ["Zn", "8c", 0.25, 0.25, 0.25]], "relaxed_in": "r²SCAN", "starting_structure": "a calculated one from the Alexandria database"}, "ground_state": {"method": "r²SCAN", "program": "dft", "energy_above_hull_meV_per_atom": 0, "magnetic_order": "none"}, "notes_on_the_results": {"notes": ["The mean ε₁ first rises through zero at 4.01 eV, but with an ε₂ of 5.0 that is too damped to count as a plasmon. The lowest zero that is sharp, or has little loss, is the plasmon at 10.73 eV.", "Up to 8 eV, the mean ε₂ of the transitions between bands has a local peak of 8.5 at 4.7 eV. It is already over 1 at 0.3 eV, the lowest energy that is looked at, so no onset is given. A clear window, in which it stays under 1 just above the plasmon, is looked for only where the plasmon lies under 5 eV.", "Between 0.5 and 5 eV, a small sphere of it in water absorbs with its most prominent peak at 3.56 eV, where its cross-section for each volume is 87 μm² per μm³ and ε is −2.8 + 4.2i. The sphere's plasmon needs ε₁ near −3.5 and a small ε₂.", "Correlation, which makes the electrons of a narrow f band heavier, is left out, so the real plasma energies are probably lower. r²SCAN misplaces the f levels of La and Yb, so the transitions from or to them are unreliable.", "The remaining notes are on the crystal's structure and ground state.", "Spin–orbit coupling takes the ground state's density of states at the Fermi level from 0.83 to 1.27 per eV per atom. So large a change may come from a sharp peak, and is then unreliable."]}, "run_times": {"this_property": ["r²SCAN single point with independent-particle optics (4 atoms, 9×9×9 k-mesh, 76 bands, k·p interpolation between the k-points): 42 s on 4 vCPUs (Intel Xeon)."]}}